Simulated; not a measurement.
{"material": "amorphous SiO₂/largely crystalline HfO₂ with an oxide layer of 50% Nd and 50% W", "family": "dipole layers between amorphous silica and largely crystalline hafnia", "design": {"dopant": "W", "codopant": "Nd", "share": 50}, "added_cations_1e14_per_cm2": {"Nd": 3.63, "W": 3.63}, "method": "Learned potentials made this structure. NEP89 quenched the two films, and PET-MAD relaxed them, and then, with every mass set to 25 u, melted the middle of the stack at 5000 K, held it at 3200 K for 4.5 ps, cooled it to 1400 K in 9 ps and then to 100 K, and relaxed it. r²SCAN in our DFT code at 500 eV (PAW, Γ point, dipole correction) then relaxed it for up to 12 steps, towards 0.12 eV/Å. Atoms tagged 0 stayed where the potentials put them, and those tagged 2 moved as one body. The undoped stacks' and crystalline oxides' values were calculated beforehand in our DFT code, with the same PAW files. A threshold shift is the vacuum step of a blank, which is the same stack with a layer of HfO₂, less this stack's. The learned potential is poor for open 4f shells, so it melted La in place of Nd, and only the DFT relaxation tells the two apart. There Nd is trivalent, with its 4f electrons held in the core, so their levels are left out of the gap.", "check_against_measurements": "This method missed its check: for six elements, differences between mean shifts were 0.32 V off, where 0.25 was allowed and predicting no change gives 0.44. That supports a large change's direction, and not its size. The other quantities are unchecked. No measured shift was compared for Nd. No measured shift was compared for W.", "limits": "There is no silicon channel, gate metal or fixed charge, and the layer was put at the interface by hand. The potentials have no explicit long-range electrostatics. PET-MAD's energies favour large dipoles more than r²SCAN's do, so it probably exaggerates differences between layers. The slab's free faces can set its gap. The melt's height is fixed by an assumed volume for each oxide, which the added thickness mostly repeats.", "note": "This is one small glass. Its step scatters from glass to glass by 0.6 to 1.2 V, depending on the layer, so only the mean of many is a prediction. A state's shares are as our DFT code divides it among the atoms, and another division would give other shares.", "caution": "Some of these results are doubtful; see the notes after them.", "zero_of_the_shifts": "The blank only adds HfO₂ to HfO₂, which should shift nothing, yet its vacuum step lies 0.26 ± 0.05 V from that of the stack with no layer, for an unknown cause. So the zero of these shifts is unsure by about that much, and those from the blank were mostly more negative than the measured ones.", "threshold_shift_of_all_cells_V": {"mean": -0.322, "standard_error": 0.081, "cells": 128, "mean_from_the_stack_with_no_layer": -0.058}, "r2SCAN": {"vacuum_step_hafnia_less_silica_eV": -0.563, "slab_gap_eV": 2.92, "highest_filled_state_shares": {"O": 0.94, "Si": 0.0, "Hf": 0.06, "Nd": 0.0, "W": 0.0}, "lowest_empty_state_shares": {"O": 0.4, "Si": 0.01, "Hf": 0.02, "Nd": 0.02, "W": 0.55}, "threshold_shift_V": -1.063, "largest_force_left_eV_per_angstrom": 0.075, "dopants": {"Nd": {"effective_coordination_number": 5.14, "oxygen_bond_angstrom": 2.367, "share_of_its_oxygens_on_Si": 0.42, "share_of_its_oxygens_on_Hf": 0.26}, "W": {"effective_coordination_number": 4.84, "oxygen_bond_angstrom": 1.868, "share_of_its_oxygens_on_Si": 0.21, "share_of_its_oxygens_on_Hf": 0.37}}, "Si_O_Si_bridges": 42, "oxygens_on_one_Si": 12, "O_O_bonds": 0}, "structure_from_the_learned_potentials": {"cell_angstrom": [10.5, 10.5, 30.0], "elements": "O O O Si O Si Si Si O O O O O O Si O Si Si O O O O O O Si O Si O O Si Si Si O Si O O O Si Si O O O O O O O O Si O O O Si O Si O O O O O O Si O Si O Si O Si O Si O Si O O O O O O O Hf O O O O O O Hf Hf Hf O Hf O Hf O O Hf O O O O O O O O O O Hf O O Hf O O O O Hf O Hf Hf O O O O Hf O Hf O O Hf O O O Hf Hf O O Hf Hf Hf Hf O Hf Hf O O Hf O O Nd O O O O O W O O O O O O W Nd O W W O O O O Nd Nd", "tags": "10100011111111100111100011000101010111110011101110101110000000100111000011211211212212221111122212121121122211221111222221211221111121222221222111111111111111111111111111", "positions_angstrom": [[6.425, 7.077, 11.597], [4.009, 0.845, 5.858], [1.743, 2.082, 12.32], [4.506, 9.771, 5.973], [3.148, 3.468, 6.326], [2.521, 4.906, 6.922], [3.371, 4.953, 9.868], [9.364, 2.871, 9.403], [0.863, 2.594, 14.8], [1.717, 8.017, 9.426], [6.865, 3.081, 12.808], [10.139, 5.006, 17.169], [3.896, 7.796, 10.936], [2.431, 4.349, 13.546], [4.402, 1.688, 15.612], [4.399, 2.02, 8.218], [7.486, 9.611, 6.165], [3.824, 1.928, 9.779], [4.885, 7.871, 17.158], [3.321, 3.403, 10.278], [5.721, 2.648, 15.944], [7.993, 0.663, 6.024], [10.472, 0.589, 6.408], [8.596, 8.468, 5.75], [5.885, 0.261, 11.244], [7.372, 0.72, 11.657], [9.773, 7.464, 6.306], [3.448, 8.718, 5.262], [9.188, 4.302, 8.436], [1.19, 1.343, 10.98], [3.411, 1.947, 6.921], [10.441, 8.963, 11.808], [0.634, 7.739, 5.417], [2.058, 2.78, 13.743], [2.069, 1.305, 7.579], [8.54, 10.381, 15.182], [1.355, 8.066, 11.976], [4.695, 9.607, 14.02], [2.308, 7.458, 10.817], [8.478, 2.916, 10.764], [2.666, 6.396, 6.214], [0.243, 10.16, 8.804], [9.796, 8.375, 10.413], [5.043, 1.596, 10.798], [2.262, 5.811, 10.685], [9.349, 5.873, 6.234], [5.863, 9.785, 9.95], [1.706, 9.14, 14.8], [0.998, 7.726, 14.674], [8.902, 1.745, 8.302], [2.568, 0.959, 10.144], [9.834, 4.478, 6.947], [4.83, 5.418, 10.468], [8.022, 2.145, 12.178], [0.331, 2.379, 10.012], [1.863, 9.152, 7.102], [10.144, 7.732, 7.883], [6.03, 9.548, 5.392], [9.42, 3.087, 6.142], [0.948, 4.583, 7.096], [9.185, 1.55, 6.702], [3.348, 5.159, 8.28], [5.294, 7.026, 10.488], [7.209, 9.273, 7.728], [2.166, 7.961, 5.988], [3.38, 6.283, 19.052], [0.213, 8.556, 9.114], [0.41, 0.01, 11.484], [1.078, 0.036, 7.464], [4.611, 9.432, 7.571], [5.838, 8.989, 8.526], [5.655, 7.423, 8.914], [2.056, 9.476, 16.328], [3.434, 1.559, 16.869], [1.586, 4.431, 24.685], [0.517, 4.311, 20.926], [5.049, 0.258, 15.164], [4.025, 0.922, 24.735], [4.506, 8.034, 19.348], [9.18, 5.998, 14.942], [1.622, 2.684, 22.729], [0.584, 6.278, 19.192], [1.585, 0.931, 24.682], [6.838, 7.925, 24.686], [0.368, 0.933, 21.052], [5.463, 4.425, 23.212], [0.215, 4.427, 23.21], [8.131, 6.174, 24.31], [8.302, 1.076, 20.606], [7.003, 2.646, 20.598], [3.046, 7.944, 20.865], [1.993, 6.14, 20.548], [5.687, 4.441, 21.033], [4.028, 4.424, 24.736], [5.463, 0.923, 23.213], [9.276, 0.927, 24.738], [8.567, 2.494, 15.844], [1.624, 9.675, 22.728], [10.466, 0.851, 16.783], [9.279, 4.426, 24.736], [6.017, 9.399, 18.993], [5.735, 7.973, 21.098], [9.594, 2.678, 22.92], [3.102, 9.353, 13.955], [6.099, 3.136, 18.774], [8.129, 9.674, 24.311], [9.599, 9.679, 22.922], [4.346, 2.674, 22.922], [7.114, 9.798, 20.598], [5.87, 0.972, 21.09], [6.873, 6.176, 22.727], [9.597, 6.176, 22.916], [3.216, 9.642, 18.905], [2.08, 0.315, 17.706], [5.891, 6.322, 19.17], [9.746, 4.573, 19.328], [8.128, 2.676, 24.313], [4.348, 9.673, 22.92], [6.874, 9.67, 22.729], [6.838, 4.428, 24.683], [1.587, 7.924, 24.679], [1.936, 2.473, 20.67], [1.624, 6.172, 22.724], [7.19, 6.254, 20.658], [8.244, 4.409, 20.712], [4.348, 6.173, 22.92], [0.212, 0.929, 23.212], [0.502, 8.007, 21.059], [2.999, 0.895, 20.894], [8.636, 9.704, 18.963], [1.98, 9.669, 20.669], [9.795, 0.931, 19.228], [9.279, 7.924, 24.732], [7.55, 4.616, 17.101], [0.215, 7.925, 23.208], [5.466, 7.923, 23.213], [2.879, 6.173, 24.308], [2.878, 2.675, 24.311], [4.028, 7.923, 24.736], [4.718, 4.686, 19.186], [2.879, 9.672, 24.31], [6.871, 2.674, 22.73], [6.835, 0.924, 24.683], [9.791, 7.994, 19.378], [8.301, 7.984, 20.794], [0.66, 10.387, 14.359], [4.988, 4.176, 12.878], [7.055, 6.958, 16.193], [9.34, 8.684, 12.909], [7.221, 1.051, 17.609], [3.05, 4.141, 20.26], [0.656, 9.738, 19.028], [9.863, 1.046, 15.036], [1.186, 1.948, 18.854], [9.178, 1.773, 13.288], [8.892, 2.785, 18.655], [5.198, 10.081, 12.543], [9.346, 7.743, 17.192], [5.744, 5.66, 14.402], [7.261, 2.734, 17.048], [7.59, 7.43, 13.527], [5.618, 8.385, 14.533], [4.967, 6.459, 15.958], [8.706, 6.097, 16.683], [3.613, 2.278, 14.279], [3.338, 6.545, 15.308], [8.574, 6.227, 18.993], [4.763, 5.061, 17.038], [7.029, 9.289, 16.955], [1.161, 5.598, 15.126]]}, "structure_after_r2SCAN": {"cell_angstrom": [10.5, 10.5, 30.0], "elements": "O O O Si O Si Si Si O O O O O O Si O Si Si O O O O O O Si O Si O O Si Si Si O Si O O O Si Si O O O O O O O O Si O O O Si O Si O O O O O O Si O Si O Si O Si O Si O Si O O O O O O O Hf O O O O O O Hf Hf Hf O Hf O Hf O O Hf O O O O O O O O O O Hf O O Hf O O O O Hf O Hf Hf O O O O Hf O Hf O O Hf O O O Hf Hf O O Hf Hf Hf Hf O Hf Hf O O Hf O O Nd O O O O O W O O O O O O W Nd O W W O O O O Nd Nd", "tags": "10100011111111100111100011000101010111110011101110101110000000100111000011211211212212221111122212121121122211221111222221211221111121222221222111111111111111111111111111", "positions_angstrom": [[6.46, 7.127, 11.515], [4.009, 0.845, 5.858], [1.742, 2.218, 12.244], [4.506, 9.771, 5.973], [3.148, 3.468, 6.326], [2.521, 4.906, 6.922], [3.35, 4.972, 9.87], [9.372, 2.896, 9.371], [0.914, 2.924, 14.663], [1.723, 8.052, 9.417], [6.823, 3.156, 12.708], [10.273, 5.485, 16.84], [3.895, 7.812, 10.933], [2.482, 4.59, 13.333], [4.516, 2.026, 15.414], [4.399, 2.02, 8.218], [7.486, 9.611, 6.165], [3.839, 1.976, 9.769], [4.928, 8.279, 16.866], [3.281, 3.428, 10.253], [5.801, 3.045, 15.604], [7.993, 0.663, 6.024], [10.472, 0.589, 6.408], [8.596, 8.468, 5.75], [5.962, 0.395, 11.132], [7.459, 0.829, 11.526], [9.773, 7.464, 6.306], [3.448, 8.718, 5.262], [9.188, 4.302, 8.436], [1.221, 1.398, 10.947], [3.411, 1.947, 6.921], [10.466, 9.027, 11.794], [0.634, 7.739, 5.417], [2.097, 3.034, 13.586], [2.069, 1.305, 7.579], [8.534, 10.754, 15.042], [1.346, 8.064, 11.972], [4.691, 9.89, 13.887], [2.305, 7.482, 10.804], [8.467, 3.063, 10.686], [2.666, 6.396, 6.214], [0.243, 10.16, 8.804], [9.805, 8.396, 10.42], [5.125, 1.717, 10.696], [2.229, 5.843, 10.64], [9.349, 5.873, 6.234], [5.885, 9.836, 9.909], [1.746, 9.523, 14.682], [1.083, 8.094, 14.701], [8.902, 1.745, 8.302], [2.609, 0.986, 10.143], [9.834, 4.478, 6.947], [4.802, 5.435, 10.499], [8.01, 2.292, 12.072], [0.334, 2.392, 9.965], [1.863, 9.152, 7.102], [10.144, 7.732, 7.883], [6.03, 9.548, 5.392], [9.42, 3.087, 6.142], [0.948, 4.583, 7.096], [9.185, 1.55, 6.702], [3.348, 5.159, 8.28], [5.283, 7.038, 10.476], [7.209, 9.273, 7.728], [2.166, 7.961, 5.988], [3.442, 6.754, 18.737], [0.21, 8.564, 9.114], [0.487, 0.044, 11.442], [1.078, 0.036, 7.464], [4.611, 9.432, 7.571], [5.838, 8.989, 8.526], [5.655, 7.423, 8.914], [2.205, 10.025, 16.123], [3.588, 2.032, 16.704], [1.644, 4.937, 24.353], [0.576, 4.817, 20.607], [5.1, 0.541, 15.022], [4.083, 1.428, 24.402], [4.561, 8.499, 19.04], [9.241, 6.388, 14.636], [1.68, 3.19, 22.396], [0.644, 6.766, 18.878], [1.643, 1.436, 24.349], [6.896, 8.431, 24.353], [0.415, 1.456, 20.725], [5.521, 4.931, 22.879], [0.273, 4.933, 22.877], [8.189, 6.68, 23.977], [8.347, 1.565, 20.25], [7.056, 3.126, 20.278], [3.111, 8.403, 20.567], [2.055, 6.61, 20.224], [5.762, 4.935, 20.713], [4.086, 4.93, 24.403], [5.521, 1.429, 22.88], [9.334, 1.432, 24.405], [8.638, 2.896, 15.556], [1.682, 10.181, 22.395], [10.467, 1.248, 16.62], [9.337, 4.932, 24.403], [6.062, 9.872, 18.675], [5.806, 8.468, 20.773], [9.652, 3.184, 22.587], [3.098, 9.693, 13.756], [6.165, 3.612, 18.453], [8.187, 10.179, 23.978], [9.657, 10.185, 22.589], [4.404, 3.179, 22.59], [7.166, 10.284, 20.261], [5.925, 1.463, 20.757], [6.931, 6.682, 22.394], [9.655, 6.682, 22.584], [3.283, 10.091, 18.622], [2.172, 0.84, 17.5], [5.964, 6.792, 18.858], [9.824, 5.035, 18.998], [8.186, 3.181, 23.98], [4.406, 10.178, 22.587], [6.932, 10.176, 22.396], [6.896, 4.934, 24.35], [1.645, 8.43, 24.347], [1.975, 2.974, 20.344], [1.682, 6.678, 22.391], [7.265, 6.725, 20.331], [8.324, 4.882, 20.374], [4.406, 6.679, 22.587], [0.27, 1.435, 22.88], [0.56, 8.508, 20.734], [3.043, 1.396, 20.474], [8.686, 10.175, 18.627], [2.05, 10.128, 20.365], [9.844, 1.412, 18.88], [9.337, 8.43, 24.4], [7.665, 5.059, 16.77], [0.273, 8.431, 22.875], [5.524, 8.429, 22.88], [2.937, 6.679, 23.975], [2.936, 3.181, 23.978], [4.086, 8.429, 24.404], [4.783, 5.162, 18.882], [2.937, 10.178, 23.977], [6.929, 3.18, 22.397], [6.893, 1.43, 24.35], [9.857, 8.481, 19.051], [8.367, 8.455, 20.446], [0.654, 10.697, 14.207], [5.031, 4.379, 12.896], [7.139, 7.398, 15.904], [9.367, 8.86, 12.902], [7.249, 1.488, 17.302], [3.108, 4.634, 19.963], [0.725, 10.236, 18.744], [9.881, 1.38, 14.862], [1.2, 2.516, 18.522], [9.245, 2.022, 13.106], [8.916, 3.264, 18.302], [5.253, 10.283, 12.432], [9.384, 8.232, 16.879], [5.86, 5.965, 14.204], [7.338, 3.17, 16.769], [7.55, 7.659, 13.389], [5.568, 8.619, 14.352], [5.006, 6.869, 15.671], [8.793, 6.554, 16.391], [3.668, 2.534, 14.08], [3.384, 6.792, 14.998], [8.648, 6.682, 18.642], [4.858, 5.48, 16.779], [7.103, 9.694, 16.695], [1.18, 5.924, 14.821]]}, "notes_on_the_results": {"known_limit": "Where our DFT code holds a lanthanide's 4f shell in the core, it uses pslibrary's PAW files with an added f projector. That projector was set by agreement with VASP, so a repeat in VASP isn't wholly independent. "}, "run_times": ["melt and quench of 2 cells with the learned potential PET-MAD, 64 runs (170 atoms): 2,180 to 5,684 s each on 4 vCPUs (AMD EPYC, Intel Xeon).", "r²SCAN relaxation in our DFT code, 128 runs (170 atoms): 143 to 1,262 s each on 16 vCPUs (AMD EPYC, Intel Xeon).", "HSE06 single point in our DFT code, 4 runs (170 atoms): 430 to 771 s each on 16 vCPUs (AMD EPYC, Intel Xeon)."]}